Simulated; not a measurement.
{"formula": "Cs3PuO4(OH)2·3H2O", "space_group": "C2/c", "property": "band gap", "method": {"name": "HSE06, without phonons or spin–orbit coupling", "program": "dft", "known_error": "We have no test on such magnets, and in our tests on four magnetic dioxides of actinides HSE06 missed the measured gap by 0.3 eV on average."}, "notes": ["Spin–orbit coupling, which is left out, splits a partly filled f shell, and may change this gap markedly.", "The remaining notes are on the crystal's structure and ground state.", "A partly filled 5f shell has several states in r²SCAN, and a calculation can end in one that is up to 0.1 eV per atom above the lowest, with another gap and another ranking of the magnetic orders.", "r²SCAN puts the filled 5f levels of plutonium too high and the empty ones too low, so the real gap may be much wider than r²SCAN's, as it was by 1.5 to 2 eV in our tests of three dioxides.", "r²SCAN can choose the wrong magnetic order, or give one to a crystal that really has none."], "caution": "The crystal's structure or ground state is in some doubt; see the notes after the results.", "values": {"band_gap_eV": 3.83, "gap_type": "direct", "valence_top_at": "Γ", "conduction_bottom_at": "Γ", "least_direct_gap_eV": 3.83, "band_gap_with_spin_orbit_eV": null}, "structure": {"cell": {"a": 12.56, "b": 11.458, "c": 8.013, "beta": 92}, "sites": [["Cs", "4e", 0, 0.0645, 0.25], ["Cs", "8f", 0.1987, 0.4093, 0.4528], ["Pu", "4c", 0.25, 0.25, 0], ["O", "4e", 0, 0.5204, 0.25], ["O", "8f", 0.0714, 0.1832, 0.5829], ["O", "8f", 0.0782, 0.3424, -0.0067], ["O", "8f", 0.1869, 0.1237, 0.8844], ["O", "8f", 0.2223, 0.1805, 0.2032], ["H", "8f", 0.0137, 0.2419, 0.5644], ["H", "8f", 0.0304, 0.4263, 0.8382], ["H", "8f", 0.0594, 0.3843, 0.0929], ["H", "8f", 0.0971, 0.1875, 0.6986]], "relaxed_in": "r²SCAN", "starting_structure": "a measured one from the Crystallography Open Database"}, "ground_state": {"method": "r²SCAN", "program": "dft", "energy_above_hull_meV_per_atom": 0, "band_gap_eV": 2.37, "band_gap_with_spin_orbit_eV": 1.9, "magnetic_order": "ferromagnetic", "kind_of_order_is_decided_in_this_method": false}, "notes_on_the_results": {"notes": ["Both edges belong to the majority spin.", "HSE06 with spin–orbit coupling isn't set up here for magnets. The change that the coupling makes in r²SCAN would leave a gap of 3.36 eV, but what it does to this partly filled shell there needn't hold in HSE06.", "The remaining notes are on the crystal's structure and ground state.", "The ground state's moments on plutonium are the spins alone, without the orbital moments that spin–orbit coupling brings. The real moments on plutonium, and their order, may be quite different, or they may vanish.", "The magnetic order is undecided, since the lowest states are too close to rank with confidence."]}, "run_times": {"this_property": ["HSE06 single point with band energies, 2 runs (42 atoms, 18 k-points, bands at 5 k-points, spin-polarised): 8.6 to 9.8 min each on 32 vCPUs (AMD EPYC).", "PBEsol+U single point, 2 runs (42 atoms, 9 k-points, spin-polarised): 38 s each on 4 vCPUs (AMD EPYC).", "PBEsol+U search for the lowest filling of the orbitals (42 atoms, 9 k-points, spin-polarised, light settings): 28 s on 4 vCPUs (AMD EPYC).", "Together these used 10 vCPU-hours."]}}